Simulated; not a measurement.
{"series": "Guests put into the same voids of amorphous Hf₄₁Si₁₁N₄₈, in which only the guest changes", "guest": "Li", "host": "amorphous Hf₄₁Si₁₁N₄₈", "what": "One extra Li atom, put in turn into each cell's roomiest void and the roomiest that lies 4.5 Å or more from that, and the lowest way that was found out of the place in which it comes to rest. That can be the site of a host atom, which it has pushed away. These are single hops, often uphill or with neighbours moving too, and not a path across the film.", "method": "Plane-wave PAW DFT in our DFT code, in neutral cells at the host's own lattice, with a Gaussian smearing of 0.1 eV and no vibrational terms. r²SCAN relaxed the atoms to about 0.025 eV/Å, and ran climbing-image elastic bands to 0.06, at the one k-point (¼, ¼, ¼) and without the program's default test that a top has only one unstable direction. Its energies are single points with a search for lower electronic states, on a shifted 2×2×2 mesh, with a smooth cutoff centred on 510 eV, and are extrapolated to no smearing. PBEsol and RPBE have the same structures, scaled to the host's volume in that functional, with no relaxation or search of their own, so a very low barrier can come out negative. They start from r²SCAN's state, or for a foreign guest from V to Ni afresh, with a moment on it.", "search": "The learned potential PET-MAD-S 1.6 let the guest fall, up to six times, to any lower state that it found within 2 Å or behind a barrier under 0.3 eV. It then pulled it in up to 16 directions until it rested in a well 2 Å or more away, and relaxed up to six of those paths. r²SCAN ran up to four of the lowest. From r²SCAN's start, another learned potential then made bands to up to 32 points around the guest, and r²SCAN ran up to three of the lowest. Where r²SCAN met a lower start, both searches proposed again from there, for up to six rounds in all. r²SCAN's lowest band from the last start that moves the guest 1.8 Å or more is given, with any that ends in a well preferred.", "definitions": "The solution energy is the cell's with the guest, less the host's and that of an atom of the guest's element. Where the host relaxed to a lower state once the guest was taken out, that state is the reference (host_settled_by_eV). The barrier is the path's top over its start, and the top over the element is the sum of those two. Any settling of the glass along the path counts in its top and end. An element's reference is its crystal, relaxed in each functional: body-centred cubic Li. A rate is (kT/h) exp(−barrier/kT), with that prefactor assumed, for a guest that is already at the start. It ignores the hop back, and so is no rate of diffusion. Neighbours lie within 0.45 Å of the sum of the two covalent radii. Charges and volumes are Bader's, and are null where the program warned of unstable basins at or beside the guest, and for Be, whose charges proved erratic. Moments are Hirshfeld's, and in a host that is otherwise no magnet a small one on the cell alone may be an artefact. atoms_near lists those within 3.6 Å of the guest, by their x, y and z from it in Å. band is at the one k-point, and gives each image's distance of the guest from its start in Å, and its energy in eV. Of the other bands, an unfinished one was usually stopped as too high, so its top is no saddle, and one to no well ends under 0.05 eV below its top. band's_warnings are the program's own codes. estimated_change_at_a_relaxed_volume_eV comes from the pressures and the bulk modulus, and isn't included in any value.", "lab_check": "This missed its check. It rests on three loose measurements of Cu's activation energy, with a mark of 25% on average. The last probably includes the energy of solution, and our mean top over the element is 58% under it. We found no value that we could use for amorphous Ta–N, Ta–Si–N, Ti–Si–N, W–N or a carbide. In 32 scored cases in metallic glasses the same barrier was on average 53% off, and too low in all. So these single hops' barriers and rates shouldn't be taken for those of long-range diffusion. No solution energy was checked.", "known_errors": "Sites differ, so in nitrides and carbides a case's mean solution energy has a standard error of about 0.24 eV (34% of its typical size), and its mean barrier one of 0.23 eV (18%). In other hosts those are 0.16 eV (26%) and 0.18 eV (16%). A missed path leaves a barrier too high, and a missed site leaves a solution energy too high and usually its barrier too low. A settling of the glass that no run exposed counts as binding, and leaves a solution energy too low. The later rounds of the search lowered the first round's top by over 0.1 eV in 161 of 791 voids. In 5% of hops the motion across the top is chiefly the host's, so the barrier of the guest's own step may differ. In 15 cases, a search twice as hard from another seed moved 90 solution energies by a mean of 0.24 eV (31% of their mean size): 22 down and 14 up by over 0.1 eV, and at worst by 2.0. It moved 88 barriers by a mean of 0.29 eV (22% of their mean size): 22 down and 24 up by over 0.1 eV, and at worst by 2.5. It moved those 15 cases' mean barriers by a mean of 0.16 eV (12% of their mean size). Going from the one k-point to the mesh moved 1309 barriers of voids and vacancies by a mean of 0.05 eV (5% of their mean size), and a 3×3×3 mesh then moved 16 voids' barriers by a mean of 0.02 eV (1% of their mean size). VASP's r²SCAN, on the same structures, differed from 23 barriers by a mean of 0.005 eV (0.5% of their mean size). The test of a top's order left 13 voids' barriers unchanged, 12 of them in metallic glasses. Three more, in trial cells of nitrides, gave no comparison, as the repeat found a lower start. No larger cell was tried.", "the_host": {"cells": "3 periodic cells with no surface, chosen from four or five for a low energy and no strong Bragg peak, though so small a cell can be partly ordered or demixed. Learned potentials quenched them from the melt (NEP89, under 1 GPa, at about 600 K/ps; PET-MAD-S 1.6 at about 300 K/ps), with springs to keep hot anions from pairing. The learned PET-MAD-S 1.6 annealed each briefly and kept whichever of 430 or more local disturbances, swaps of unlike atoms among them, lowered it, and r²SCAN relaxed it to about zero stress. Such a glass can still settle further, and a deposited film can be more porous, less pure or crystalline.", "atoms_in_a_cell": {"Hf": 46, "N": 54, "Si": 12}, "in_r²SCAN_without_spin": {"density_g_cm3": 9.89, "one_cell's_rough_bulk_modulus_GPa": 170, "states_at_the_Fermi_level_per_eV_and_atom": 0.15, "mean_Bader_charges_e": {"Hf": 2.19, "N": -1.85, "Si": -0.09}}}, "over_the_voids": {"solution_energy_eV": {"count": 6, "mean": {"r²SCAN": -0.44, "PBEsol": -0.62, "RPBE": -0.3}, "r²SCAN's_range": [-0.75, -0.01], "r²SCAN's_standard_error": 0.12, "methods'_agreement_beyond_0.05_eV": {"on_each_member's_sign": {"agree": 5, "disagree": 1}, "on_each_pair's_order": {"agree": 14, "disagree": 1}}}, "barrier_eV": {"count": 6, "mean": {"r²SCAN": 1.34, "PBEsol": 1.29, "RPBE": 1.22}, "r²SCAN's_range": [0.49, 2.92], "r²SCAN's_standard_error": 0.36, "methods'_agreement_beyond_0.05_eV": {"on_each_member's_sign": {"agree": 6, "disagree": 0}, "on_each_pair's_order": {"agree": 13, "disagree": 1, "too_close_to_tell": 1}}}, "top_over_the_element_eV": {"count": 6, "mean": {"r²SCAN": 0.9, "PBEsol": 0.67, "RPBE": 0.92}, "r²SCAN's_range": [0.26, 2.3], "r²SCAN's_standard_error": 0.3, "methods'_agreement_beyond_0.05_eV": {"on_each_member's_sign": {"agree": 6, "disagree": 0}, "on_each_pair's_order": {"agree": 14, "disagree": 0, "too_close_to_tell": 1}}}}, "voids": [{"cell": 1, "solution_energy_eV": {"r²SCAN": -0.61, "PBEsol": -0.79, "RPBE": -0.43}, "barrier_eV": {"r²SCAN": 2.92, "PBEsol": 2.84, "RPBE": 2.7}, "top_over_the_element_eV": {"r²SCAN": 2.3, "PBEsol": 2.05, "RPBE": 2.26}, "end_over_start_eV": {"r²SCAN": 0.64, "PBEsol": 0.64, "RPBE": 0.54}, "log10_of_the_hop's_rate_per_s": {"100 °C": {"r²SCAN": -26.5, "PBEsol": -25.5, "RPBE": -23.5, "spread": 3.0}, "400 °C": {"r²SCAN": -8.7, "PBEsol": -8.1, "RPBE": -7.0, "spread": 1.7}}, "in_r²SCAN": {"start's_distance_from_the_void_Å": 2.4, "at_the_start": {"neighbours": {"Hf": {"count": 7, "shortest_Å": 2.71, "mean_Å": 3.0}, "N": {"count": 4, "shortest_Å": 1.9, "mean_Å": 2.17}}, "charge_e": 0.87, "volume_Å³": 3.2, "moment_μB": 0.0, "atoms_near": "N -0.43 1.85 -0.06; N 0.54 -1.80 0.45; N -0.04 -0.33 -2.37; N -1.26 0.18 2.08; Hf 1.27 -1.75 -1.64; Hf -0.89 1.72 -2.05; Hf -2.68 1.01 0.46; Hf -0.37 -1.61 2.41; Hf -0.20 1.98 2.15; N -2.60 0.42 -1.55; Hf 1.62 2.88 -0.35; Hf 2.58 -1.77 1.26; N 3.11 -1.35 -0.69"}, "host_atoms_displaced_over_1_Å_at_the_start": {}, "rise_in_the_cell's_pressure_on_insertion_GPa": 0.27, "estimated_change_at_a_relaxed_volume_eV": {"solution_energy": 0.0, "barrier": -0.01}, "at_the_top": {"neighbours": {"Hf": {"count": 5, "shortest_Å": 2.28, "mean_Å": 2.69}, "N": {"count": 3, "shortest_Å": 1.77, "mean_Å": 1.83}}, "charge_e": 0.82, "volume_Å³": 2.6, "moment_μB": 0.0, "atoms_near": "N 0.90 1.41 0.59; N -1.74 0.12 -0.61; N 0.68 -1.72 0.35; Hf -1.13 -1.85 -0.71; Hf 1.78 -0.29 1.48; Hf -0.74 2.14 -0.62; N 2.88 -0.12 -0.73; Hf 1.95 -1.91 -1.44; Si -0.88 -0.81 2.92; N -0.02 -2.13 -2.45; N -2.45 -0.21 2.25; N -1.39 2.63 1.53; Hf 2.65 2.06 -0.35; N -0.97 1.76 -2.77; Hf 0.65 2.62 2.22"}, "moving_most_across_the_top": "the guest", "at_the_end": {"neighbours": {"Hf": {"count": 7, "shortest_Å": 2.47, "mean_Å": 2.85}, "N": {"count": 4, "shortest_Å": 1.97, "mean_Å": 2.02}, "Si": {"count": 1, "shortest_Å": 2.33, "mean_Å": 2.33}}, "charge_e": 0.83, "volume_Å³": 2.5, "moment_μB": 0.0}, "jump_Å": 4.09, "neighbours_left_behind": 8, "other_atoms_that_moved_over_1_Å": [], "band": [[0.0, 0.0], [0.8, 0.12], [1.4, 0.58], [2.0, 1.13], [2.3, 2.06], [2.8, 2.9], [3.3, 2.07], [3.9, 0.96], [4.1, 0.59]], "other_bands'_tops_eV": ["3.05", "3.14", "3.19", "4.22 (unfinished)"], "moved_with_spin": false, "rise_in_the_cell's_pressure_from_start_to_top_GPa": 0.47}}, {"cell": 1, "solution_energy_eV": {"r²SCAN": -0.75, "PBEsol": -0.85, "RPBE": -0.61}, "barrier_eV": {"r²SCAN": 1.72, "PBEsol": 1.7, "RPBE": 1.58}, "top_over_the_element_eV": {"r²SCAN": 0.97, "PBEsol": 0.85, "RPBE": 0.97}, "end_over_start_eV": {"r²SCAN": 1.53, "PBEsol": 1.39, "RPBE": 1.4}, "log10_of_the_hop's_rate_per_s": {"100 °C": {"r²SCAN": -10.4, "PBEsol": -10.0, "RPBE": -8.5, "spread": 1.9}, "400 °C": {"r²SCAN": 0.3, "PBEsol": 0.5, "RPBE": 1.3, "spread": 1.0}}, "in_r²SCAN": {"start's_distance_from_the_void_Å": 0.3, "at_the_start": {"neighbours": {"Hf": {"count": 7, "shortest_Å": 2.74, "mean_Å": 2.96}, "N": {"count": 3, "shortest_Å": 2.07, "mean_Å": 2.14}, "Si": {"count": 1, "shortest_Å": 2.66, "mean_Å": 2.66}}, "charge_e": 0.86, "volume_Å³": 3.1, "moment_μB": 0.0, "atoms_near": "N 0.19 -1.90 -0.80; N -1.50 -0.47 1.38; N -1.51 0.69 -1.55; N -0.78 2.49 0.34; Si 2.05 1.20 -1.19; N 1.75 0.70 1.96; Hf -1.64 -1.34 -1.73; Hf -2.55 1.25 0.34; Hf -0.32 2.33 -1.82; Hf 1.19 2.53 1.04; Hf -0.53 -2.81 1.00; Hf 2.30 -1.99 -0.22; Hf -0.01 0.14 3.07; N 1.18 -2.27 2.16"}, "host_atoms_displaced_over_1_Å_at_the_start": {}, "rise_in_the_cell's_pressure_on_insertion_GPa": 0.46, "estimated_change_at_a_relaxed_volume_eV": {"solution_energy": -0.01, "barrier": -0.03}, "at_the_top": {"neighbours": {"Hf": {"count": 4, "shortest_Å": 2.77, "mean_Å": 3.01}, "N": {"count": 1, "shortest_Å": 2.43, "mean_Å": 2.43}, "Si": {"count": 4, "shortest_Å": 2.44, "mean_Å": 2.58}}, "charge_e": 0.84, "volume_Å³": 3.4, "moment_μB": 0.0, "atoms_near": "N -1.24 -1.55 1.40; Si 0.87 2.01 1.06; Si -1.18 1.19 -1.78; Si 0.96 2.18 -1.28; Si 2.54 0.06 1.01; Hf 0.76 -1.61 2.13; Hf -0.87 -2.60 -0.54; N 1.07 -2.64 0.24; Hf -1.65 2.58 0.48; Hf -3.13 -0.88 0.84; N -3.09 1.16 0.82; Hf 0.99 -1.22 -3.20"}, "moving_most_across_the_top": "the guest", "at_the_end": {"neighbours": {"Hf": {"count": 5, "shortest_Å": 2.77, "mean_Å": 2.89}, "N": {"count": 1, "shortest_Å": 2.13, "mean_Å": 2.13}, "Si": {"count": 4, "shortest_Å": 2.39, "mean_Å": 2.5}}, "charge_e": 0.82, "volume_Å³": 3.0, "moment_μB": 0.0}, "jump_Å": 3.64, "neighbours_left_behind": 9, "other_atoms_that_moved_over_1_Å": ["Si 1.5"], "band": [[0.0, 0.0], [0.0, 0.0], [0.1, 0.08], [0.2, 0.5], [0.2, 0.54], [0.6, 0.83], [1.4, 1.28], [2.0, 1.56], [2.8, 1.65], [3.6, 1.5], [3.6, 1.45]], "other_bands'_tops_eV": ["1.76", "2.59", "1.81 (unfinished)"], "proposed_paths_that_gave_no_band": 1, "moved_with_spin": false, "rise_in_the_cell's_pressure_from_start_to_top_GPa": 0.71}}, {"cell": 2, "solution_energy_eV": {"r²SCAN": -0.23, "PBEsol": -0.39, "RPBE": -0.07}, "barrier_eV": {"r²SCAN": 0.49, "PBEsol": 0.48, "RPBE": 0.41}, "top_over_the_element_eV": {"r²SCAN": 0.26, "PBEsol": 0.09, "RPBE": 0.34}, "end_over_start_eV": {"r²SCAN": 0.37, "PBEsol": 0.43, "RPBE": 0.27}, "log10_of_the_hop's_rate_per_s": {"100 °C": {"r²SCAN": 6.3, "PBEsol": 6.4, "RPBE": 7.3, "spread": 1.0}, "400 °C": {"r²SCAN": 9.5, "PBEsol": 9.6, "RPBE": 10.0, "spread": 0.5}}, "in_r²SCAN": {"start's_distance_from_the_void_Å": 0.6, "at_the_start": {"neighbours": {"Hf": {"count": 8, "shortest_Å": 2.91, "mean_Å": 3.16}, "N": {"count": 2, "shortest_Å": 2.02, "mean_Å": 2.03}}, "charge_e": 0.88, "volume_Å³": 3.7, "moment_μB": 0.0, "atoms_near": "N 1.60 1.12 -0.51; N -1.58 0.96 -0.86; N 1.45 -0.96 2.07; Hf -2.82 0.12 0.72; Hf 2.76 0.13 0.95; Hf 0.44 1.84 -2.38; Hf 0.93 2.79 0.79; N -2.51 -1.81 0.28; Hf 0.90 -1.63 -2.54; N 1.07 -2.93 -0.80; N -1.14 -2.15 -2.17; N -0.04 0.07 -3.28; Hf -2.04 -0.27 -2.60; N -2.07 0.05 2.60; Hf -1.00 -3.25 -0.33; N -0.21 -2.98 1.68; Hf -0.32 -1.32 3.20; N 1.97 1.79 2.41; Hf 1.79 -2.91 1.11"}, "host_atoms_displaced_over_1_Å_at_the_start": {}, "rise_in_the_cell's_pressure_on_insertion_GPa": 0.06, "estimated_change_at_a_relaxed_volume_eV": {"solution_energy": 0.0, "barrier": 0.0}, "at_the_top": {"neighbours": {"Hf": {"count": 6, "shortest_Å": 2.61, "mean_Å": 2.93}, "N": {"count": 3, "shortest_Å": 1.97, "mean_Å": 2.15}}, "charge_e": 0.86, "volume_Å³": 3.4, "moment_μB": 0.0, "atoms_near": "N 1.27 -1.41 0.53; N -1.92 -0.13 0.88; N 1.80 1.32 0.83; N 1.41 0.74 -1.99; Hf -0.49 -1.86 1.77; Hf 0.82 2.45 -0.74; Hf 2.60 -0.34 -0.62; N 0.40 -0.12 2.77; Hf -2.78 -0.29 -0.97; Hf -0.11 1.88 2.51; N -1.73 0.54 -2.57; N -0.43 -3.42 0.18; Hf 2.48 -0.16 2.41; N -0.22 3.44 0.81"}, "moving_most_across_the_top": "the guest", "at_the_end": {"neighbours": {"Hf": {"count": 6, "shortest_Å": 2.46, "mean_Å": 2.8}, "N": {"count": 4, "shortest_Å": 1.92, "mean_Å": 2.04}}, "charge_e": 0.85, "volume_Å³": 2.9, "moment_μB": 0.0}, "jump_Å": 2.31, "neighbours_left_behind": 6, "other_atoms_that_moved_over_1_Å": [], "band": [[0.0, 0.0], [0.2, 0.02], [0.6, 0.14], [1.2, 0.41], [1.6, 0.49], [2.0, 0.44], [2.3, 0.37]], "other_bands'_tops_eV": ["0.49", "1.08 (unfinished)", "1.09 (unfinished)", "1.10 (unfinished)", "1.10 (unfinished)"], "moved_with_spin": false, "rise_in_the_cell's_pressure_from_start_to_top_GPa": 0.1}}, {"cell": 2, "solution_energy_eV": {"r²SCAN": -0.01, "PBEsol": -0.21, "RPBE": 0.1}, "barrier_eV": {"r²SCAN": 0.61, "PBEsol": 0.52, "RPBE": 0.57}, "top_over_the_element_eV": {"r²SCAN": 0.6, "PBEsol": 0.32, "RPBE": 0.67}, "end_over_start_eV": {"r²SCAN": 0.53, "PBEsol": 0.48, "RPBE": 0.49}, "log10_of_the_hop's_rate_per_s": {"100 °C": {"r²SCAN": 4.7, "PBEsol": 5.8, "RPBE": 5.2, "spread": 1.1}, "400 °C": {"r²SCAN": 8.6, "PBEsol": 9.2, "RPBE": 8.9, "spread": 0.6}}, "in_r²SCAN": {"start's_distance_from_the_void_Å": 0.6, "at_the_start": {"neighbours": {"Hf": {"count": 5, "shortest_Å": 2.67, "mean_Å": 2.98}, "N": {"count": 3, "shortest_Å": 2.03, "mean_Å": 2.09}, "Si": {"count": 1, "shortest_Å": 2.42, "mean_Å": 2.42}}, "charge_e": 0.87, "volume_Å³": 3.3, "moment_μB": 0.0, "atoms_near": "N -1.23 0.54 -1.52; N 1.19 -0.08 1.69; N 1.51 -0.25 -1.54; Si 0.39 1.00 -2.17; N 0.82 2.22 -0.91; Hf 2.37 -1.19 0.27; N -2.10 0.99 1.33; Hf -1.45 2.37 -0.21; Hf -0.62 0.88 2.76; Hf -1.82 -1.44 -2.05; N -0.23 -2.75 -1.54; Hf 2.84 1.60 -0.95; N -2.76 -2.07 -0.33; Hf -3.36 -0.64 0.99"}, "host_atoms_displaced_over_1_Å_at_the_start": {}, "rise_in_the_cell's_pressure_on_insertion_GPa": 0.26, "estimated_change_at_a_relaxed_volume_eV": {"solution_energy": 0.0, "barrier": 0.0}, "at_the_top": {"neighbours": {"Hf": {"count": 7, "shortest_Å": 2.7, "mean_Å": 3.04}, "N": {"count": 1, "shortest_Å": 2.04, "mean_Å": 2.04}}, "charge_e": 0.88, "volume_Å³": 3.8, "moment_μB": 0.0, "atoms_near": "N 1.67 1.03 0.56; N -0.21 0.13 2.48; N -1.59 2.06 0.23; Hf -0.10 2.10 1.68; N -0.17 -2.58 0.86; N -2.25 -0.93 -1.40; Hf 2.80 -0.03 -0.90; Hf -2.93 0.50 -0.10; Hf -0.93 -2.65 -1.01; Hf 1.92 -0.45 2.32; N 0.26 -1.68 -2.65; N -0.67 1.61 -2.68; Hf -1.39 -1.81 2.31; Hf -1.31 -0.33 -3.12; N -3.04 -0.77 1.48"}, "moving_most_across_the_top": "the guest", "at_the_end": {"neighbours": {"Hf": {"count": 6, "shortest_Å": 2.7, "mean_Å": 2.9}, "N": {"count": 3, "shortest_Å": 2.08, "mean_Å": 2.12}}, "charge_e": 0.87, "volume_Å³": 3.6, "moment_μB": 0.0}, "jump_Å": 2.21, "neighbours_left_behind": 6, "other_atoms_that_moved_over_1_Å": [], "band": [[0.0, 0.0], [0.4, 0.05], [0.8, 0.19], [1.2, 0.53], [1.7, 0.66], [1.8, 0.64], [2.2, 0.58]], "other_bands'_tops_eV": ["0.66", "1.07 (unfinished)", "1.18 (unfinished)", "0.78 (unfinished)"], "moved_with_spin": false, "rise_in_the_cell's_pressure_from_start_to_top_GPa": -0.18}}, {"cell": 3, "solution_energy_eV": {"r²SCAN": -0.69, "PBEsol": -0.9, "RPBE": -0.53}, "barrier_eV": {"r²SCAN": 1.15, "PBEsol": 1.17, "RPBE": 1.0}, "top_over_the_element_eV": {"r²SCAN": 0.46, "PBEsol": 0.27, "RPBE": 0.47}, "end_over_start_eV": {"r²SCAN": 0.89, "PBEsol": 0.94, "RPBE": 0.8}, "log10_of_the_hop's_rate_per_s": {"100 °C": {"r²SCAN": -2.6, "PBEsol": -3.0, "RPBE": -0.6, "spread": 2.4}, "400 °C": {"r²SCAN": 4.5, "PBEsol": 4.4, "RPBE": 5.7, "spread": 1.3}}, "in_r²SCAN": {"start's_distance_from_the_void_Å": 0.3, "at_the_start": {"neighbours": {"Hf": {"count": 6, "shortest_Å": 2.75, "mean_Å": 2.97}, "N": {"count": 3, "shortest_Å": 2.05, "mean_Å": 2.14}, "Si": {"count": 1, "shortest_Å": 2.58, "mean_Å": 2.58}}, "charge_e": 0.86, "volume_Å³": 3.3, "moment_μB": 0.0, "atoms_near": "N 1.17 -1.21 1.17; N -2.01 0.07 0.60; N 1.25 -0.45 -1.85; Si 2.25 0.81 -0.98; N -0.47 -2.32 -1.19; Hf 1.75 -2.05 -0.55; Hf -2.26 -1.84 -0.10; Hf -1.48 0.34 2.57; N -0.25 2.07 2.13; Hf 0.77 2.90 0.26; Hf -0.79 -0.92 -2.80; Hf 2.51 0.44 1.75; N -2.72 -0.32 -2.11; Hf -3.21 1.35 -0.68; Hf 0.17 -2.49 2.57; N -0.92 1.38 -3.19"}, "host_atoms_displaced_over_1_Å_at_the_start": {}, "rise_in_the_cell's_pressure_on_insertion_GPa": -0.14, "estimated_change_at_a_relaxed_volume_eV": {"solution_energy": 0.0, "barrier": -0.01}, "at_the_top": {"neighbours": {"Hf": {"count": 5, "shortest_Å": 2.68, "mean_Å": 2.93}, "N": {"count": 2, "shortest_Å": 1.81, "mean_Å": 1.87}, "Si": {"count": 2, "shortest_Å": 2.23, "mean_Å": 2.27}}, "charge_e": 0.84, "volume_Å³": 2.8, "moment_μB": 0.0, "atoms_near": "N 0.84 -1.60 0.03; N -1.41 0.36 -1.27; Si -1.06 1.91 -0.45; Si 2.10 -0.44 0.88; Hf -1.32 -2.15 -0.90; N 1.55 0.51 -2.13; Hf 0.18 1.82 2.21; Hf 1.90 2.14 -0.62; Hf -0.36 0.21 -3.01; Hf 1.72 -1.91 -1.79; N -3.16 -1.40 -0.17; N -0.04 -2.01 -2.93"}, "moving_most_across_the_top": "the guest", "at_the_end": {"neighbours": {"Hf": {"count": 5, "shortest_Å": 2.61, "mean_Å": 2.8}, "N": {"count": 3, "shortest_Å": 1.85, "mean_Å": 1.89}, "Si": {"count": 2, "shortest_Å": 2.26, "mean_Å": 2.28}}, "charge_e": 0.82, "volume_Å³": 2.4, "moment_μB": 0.0}, "jump_Å": 2.89, "neighbours_left_behind": 6, "other_atoms_that_moved_over_1_Å": [], "band": [[0.0, 0.0], [0.6, 0.25], [1.3, 0.62], [1.7, 0.87], [2.3, 1.09], [2.7, 0.94], [2.9, 0.84]], "other_bands'_tops_eV": ["1.09", "1.98 (unfinished)", "2.01 (unfinished)"], "moved_with_spin": false, "rise_in_the_cell's_pressure_from_start_to_top_GPa": 0.75}}, {"cell": 3, "solution_energy_eV": {"r²SCAN": -0.33, "PBEsol": -0.57, "RPBE": -0.26}, "barrier_eV": {"r²SCAN": 1.13, "PBEsol": 1.0, "RPBE": 1.08}, "top_over_the_element_eV": {"r²SCAN": 0.81, "PBEsol": 0.43, "RPBE": 0.82}, "end_over_start_eV": {"r²SCAN": 1.02, "PBEsol": 0.92, "RPBE": 0.96}, "log10_of_the_hop's_rate_per_s": {"100 °C": {"r²SCAN": -2.4, "PBEsol": -0.7, "RPBE": -1.7, "spread": 1.7}, "400 °C": {"r²SCAN": 4.7, "PBEsol": 5.6, "RPBE": 5.1, "spread": 0.9}}, "in_r²SCAN": {"start's_distance_from_the_void_Å": 1.5, "at_the_start": {"neighbours": {"Hf": {"count": 6, "shortest_Å": 2.81, "mean_Å": 3.1}, "N": {"count": 1, "shortest_Å": 1.89, "mean_Å": 1.89}, "Si": {"count": 1, "shortest_Å": 2.53, "mean_Å": 2.53}}, "charge_e": 0.86, "volume_Å³": 3.5, "moment_μB": 0.0, "atoms_near": "N 1.02 -1.16 -1.09; N -0.23 -1.91 1.63; Si 1.36 1.98 -0.80; Hf -0.32 -0.07 2.79; Hf 0.10 -2.91 -0.27; Si -2.72 0.94 0.92; Si 2.65 -1.40 -0.55; Hf -0.78 2.82 1.08; Hf 1.71 -0.01 -2.72; Hf -1.19 2.00 -2.25; N -2.45 2.07 -0.40; Hf -2.40 -1.81 1.27; N -1.99 -2.64 -0.61; N 1.90 -0.28 2.79; N 3.55 -0.25 0.39"}, "host_atoms_displaced_over_1_Å_at_the_start": {"Hf": 1, "N": 1, "Si": 1}, "rise_in_the_cell's_pressure_on_insertion_GPa": 0.9, "estimated_change_at_a_relaxed_volume_eV": {"solution_energy": -0.02, "barrier": 0.0}, "at_the_top": {"neighbours": {"Hf": {"count": 6, "shortest_Å": 2.48, "mean_Å": 2.88}, "N": {"count": 3, "shortest_Å": 1.94, "mean_Å": 2.11}, "Si": {"count": 1, "shortest_Å": 2.8, "mean_Å": 2.8}}, "charge_e": 0.86, "volume_Å³": 3.0, "moment_μB": 0.0, "atoms_near": "N 1.52 0.56 1.07; N -1.76 -0.54 -1.17; N -1.38 -0.75 1.54; Hf 0.65 -1.18 2.08; Hf -0.95 1.17 -1.98; N 0.55 -2.53 0.33; Hf -1.51 -2.27 -0.08; Si 1.60 -0.06 -2.29; Hf 2.20 1.80 -0.53; N 0.44 2.60 -1.40; N -2.30 2.16 -0.47; Hf -3.16 0.28 0.52; Hf 2.07 -2.57 -1.02; Si 3.15 0.38 1.63"}, "moving_most_across_the_top": "the guest", "at_the_end": {"neighbours": {"Hf": {"count": 5, "shortest_Å": 2.52, "mean_Å": 2.71}, "N": {"count": 3, "shortest_Å": 2.02, "mean_Å": 2.11}, "Si": {"count": 1, "shortest_Å": 2.43, "mean_Å": 2.43}}, "charge_e": 0.84, "volume_Å³": 2.9, "moment_μB": 0.0, "cell's_moment_μB": 0.4}, "jump_Å": 3.37, "neighbours_left_behind": 5, "other_atoms_that_moved_over_1_Å": [], "band": [[0.0, 0.0], [0.4, 0.06], [0.9, 0.23], [1.6, 0.44], [2.0, 0.69], [2.5, 0.99], [2.9, 1.11], [3.4, 1.03]], "other_bands'_tops_eV": ["2.95 (unfinished)", "3.07 (unfinished)", "3.47 (unfinished)"], "moved_with_spin": false, "rise_in_the_cell's_pressure_from_start_to_top_GPa": 0.02}}], "run_times": ["a search for paths on the learned potential PET-MAD-S 1.6 (113 atoms): 2,521 s on 16 vCPUs (Intel Xeon).", "r²SCAN relaxations and elastic bands in our DFT code, for a guest in a void, 12 runs (113 atoms): 27 to 96 s each on one H100.", "searches for saddles and their ends with a learned potential, and not DFT, 6 runs (113 atoms): 22 to 167 s each on one shared H100.", "searches for lower electronic states, and single points in r²SCAN, PBEsol and RPBE, in our DFT code, 9 runs (112 to 113 atoms): 42 to 158 s each on one H100.", "r²SCAN relaxation of an element's crystal in our DFT code (1 atoms): 8 s on 8 vCPUs (AMD EPYC).", "PBEsol relaxation of an element's crystal in our DFT code (1 atoms): 7 s on 8 vCPUs (AMD EPYC).", "RPBE relaxation of an element's crystal in our DFT code (1 atoms): 6 s on 8 vCPUs (AMD EPYC)."]}